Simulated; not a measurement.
{"formula": "Sr2DyCu2GaO7", "space_group": "Ima2", "property": "surface energy and band edges", "of": {"face": "(3 0 1)", "terminations": ["O (out of SrO3), with CuGa at 0.71 Å, O at 1.35 Å, SrO2 at 1.73 Å, DyO at 1.96 Å and SrO3 at 2.22 Å beneath it as cut", "Cu, with SrO2 (out of SrO3) at 1.02 Å and DyO at 1.28 Å beneath it as cut"]}, "method": {"name": "r²SCAN on a slab", "program": "our DFT code", "known_error": "We haven't tested such a face's values against measurement."}, "notes": ["The slab was started in the crystal's magnetic order, and no other was tried at the face.", "The surface stress is rough: in our test on one face of a metal, it went from 0.8 to 1.9 N/m with the mesh and the thickness.", "The moments are sizes, for each element's outermost atoms, however deep those lie. Each is within a sphere whose radius is about 0.4 of its atom's shortest bond, so a change in that bond at the face changes the value by that alone.", "The cut isn't flat, but goes round some atoms.", "The cut breaks 14.4 Sr–O (2.45 to 3.09 Å), 6.5 Cu–O (1.92 to 2.42 Å), 5.2 Dy–O (2.36 to 2.43 Å) and 1.3 Ga–O (1.90 Å) bonds per nm², for the two new faces together.", "The slab's two sides differ, so its energy and stress are their means, and any pair of numbers is in the order of the terminations.", "The slab's atoms weren't shaken in DFT, so any distortion that orders the orbitals at the face may have been missed. In our tests with a U on six faces whose ions have a choice of orbitals, shaking lowered two surface energies, by 12 and 23%.", "The slab is bare and stoichiometric. A learned potential (PET-OMat) chose its cut and starting positions, from which r²SCAN relaxed it, with its middle held. A reconstruction may have been missed.", "The remaining notes are on the crystal's structure and ground state.", "Dy is calculated as trivalent, with its 4f electrons held in the core, so their moment and levels are left out. Its PAW file is pslibrary's, regenerated with an added f projector that was set by agreement with VASP.", "A non-collinear magnetic order, of which none was calculated, may be lower.", "r²SCAN can choose the wrong magnetic order, or give one to a crystal that really has none."], "caution": "Some of these results are doubtful; see the notes after them.", "structure": {"cell": {"a": 22.895, "b": 5.457, "c": 5.366}, "sites": [["Sr", "8c", 0.1507, 0.0151, 0], ["Dy", "4a", 0, 0, 0.0025], ["Cu", "8c", 0.0709, 0.5007, 0.0029], ["Ga", "4b", 0.25, 0.5699, 0.9598], ["O", "4b", 0.25, 0.6165, 0.6093], ["O", "8c", 0.0618, 0.2462, 0.2494], ["O", "8c", 0.0641, 0.753, 0.7561], ["O", "8c", 0.176, 0.0411, 0.5239]], "relaxed_in": "r²SCAN", "starting_structure": "a calculated one from the Materials Project", "slab": {"atoms": 130, "thickness_A": 21.9, "surface_cell": {"a": 5.46, "b": 14.26, "gamma": 101.0}}}, "values": {"mean_surface_energy_J_per_m2": 1.32, "ionisation_energy_eV": null, "electron_affinity_eV": null, "mean_tensile_surface_stress_averaged_over_directions_N_per_m": 0.5, "outer_atoms_move_out_from_slab_middle_A": [{"O": -0.39}, {"Cu": -0.68}], "moment_within_spheres_of_topmost_atoms_μB": [{"Cu": 0.33}, {"Cu": 0.13}], "their_moment_within_spheres_in_the_crystal_μB": [{"Cu": 0.5}, {"Cu": 0.5}]}, "ground_state": {"method": "r²SCAN", "program": "our DFT code", "energy_above_hull_meV_per_atom": 0, "magnetic_order_without_4f_moments": "antiferromagnetic"}, "notes_on_the_results": {"notes": ["Once relaxed, the slab seems to have an electric field inside, which tilts its levels from one face to the other. So its levels are unreliable, and aren't given as values.", "The slab has no gap. That may be because its faces have states of their own or charge passes between them, but also because its d or f electrons have filled other orbitals than in the crystal, so all its values are doubtful.", "Another cut of this face, which the learned potential puts about as low or lower, wasn't calculated to the end or failed a check.", "The remaining notes are on the crystal's structure and ground state.", "Without a U, the gap in r²SCAN of a compound with moments on an open d shell can be several times too narrow."]}, "run_times": {"this_property": ["The learned potential PET-OMat, first guess at the structure, which DFT may not use (26 atoms): 9 s on 4 vCPUs (AMD EPYC).", "The learned potential PET-OMat, screening and relaxations of candidate slabs, 7 runs: from 64 s (at most 96 atoms, 1 face) to 6.4 min (at most 200 atoms, 8 faces) on 16 vCPUs, summing to 18 min.", "Our DFT code, r²SCAN single point, 31 runs (spin-polarised): from 67 s (78 atoms, 8 k-points, cell with vacuum) to 45 min (104 atoms, 32 k-points, cell with vacuum) on 16 vCPUs, summing to 5.5 h.", "Our DFT code, r²SCAN single point, 9 runs (spin-polarised, cell with vacuum): from 11 min to 36 min (both of those: 130 atoms, 44 k-points) on 32 vCPUs, summing to 3.2 h.", "Our DFT code, r²SCAN relaxation in a fixed cell, 8 runs (spin-polarised, cell with vacuum): from 2.3 min (78 atoms, 10 k-points, 7 steps) to 18 min (104 atoms, 15 k-points, 5 steps) on 16 vCPUs, summing to 73 min.", "Our DFT code, r²SCAN relaxation in a fixed cell, 4 runs (spin-polarised, cell with vacuum): from 23 min (130 atoms, 21 k-points, 8 steps) to 32 min (156 atoms, 15 k-points, 6 steps) on 32 vCPUs (Intel Xeon), summing to 1.8 h.", "Our DFT code, HSE06 single point with band energies (26 atoms, 25 k-points, bands at 5 k-points, spin-polarised): 24 min on 16 vCPUs (AMD EPYC).", "Our DFT code, r²SCAN single point with band energies (26 atoms, 25 k-points, bands at 1 k-point, spin-polarised): 82 s on 4 vCPUs (Intel Xeon).", "Our DFT code, r²SCAN single point with band energies (156 atoms, 32 k-points, bands at 17 k-points, spin-polarised, cell with vacuum): 37 min on 32 vCPUs (Intel Xeon).", "Our DFT code, r²SCAN single point with band energies (26 atoms, 64 k-points, bands at 1 k-point, spin-polarised): 40 s on 16 vCPUs (Intel Xeon).", "Our DFT code, HSE06 single point, with its SCF unconverged, 4 runs (78 atoms, 8 k-points, spin-polarised, cell with vacuum): 36 min to 1.8 h each on 32 vCPUs (Intel Xeon), summing to 4.3 h.", "Our DFT code, HSE06 single point, unfinished (78 atoms, 8 k-points, spin-polarised, cell with vacuum): 5.0 h on 32 vCPUs (Intel Xeon).", "Our DFT code, HSE06 single point, out of memory (104 atoms, 6 k-points, spin-polarised, cell with vacuum): 64 s on 16 vCPUs (Intel Xeon).", "Together these used 596 vCPU-hours.", "These runs were for 8 cuts of its faces together."]}}